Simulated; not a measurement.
{"formula": "CaP", "space_group": "P-62m", "property": "point defect", "of": {"defect": "S on P's site", "site": ["P", "4h", "1/3", "2/3", 0.2007]}, "method": {"name": "HSE06 supercell at one k-point, with the atoms held where r²SCAN left them after a search in PBEsol, and corrected for its size", "program": "VASP 6.6.1, with our DFT code for the band gap and the permittivities, and pydefect 0.10.1 for the correction", "known_error": "Twenty donors' levels were 0.13 eV from measured ones on average, but the eight deeper than 0.1 eV were 0.3 off and the worst 1.2; it binds localised holes less deeply than our study in r²SCAN, by up to 2 eV in the widest gaps."}, "notes": ["Charges from +1 to −1 were calculated, in a supercell of 48 atoms whose images lie 9.5 Å apart. There, at one mean-value k-point, away from Γ, VASP relaxed eleven defect structures with PBEsol, and then, with r²SCAN, the best at each charge that the defect held. A relaxation stops, often at its first step in the second functional, once it is predicted to gain under 4 meV more in the first or 8 meV in the second, and that gain is counted. One that runs out of steps may have up to 50 meV left. The size correction (after Kumagai and Oba) uses a static permittivity of 10.0 to 15.3 by axis. Of two sites it is on the one that is lowest at a charge of +1, by 0.07 eV in PBEsol. Its other charges were started only there, and on another site its levels may differ.", "Only the nearest neighbours are listed, so longer bonds may be left out."], "caution": "Some of these results are doubtful; see the notes after them.", "values": {"host_band_gap_eV": 1.0, "stable_charges": [1, 0, -1], "further_charges_may_be_stable": true, "transition_levels": [{"charges": "+1/0", "above_valence_band_eV": 0.03, "below_conduction_band_eV": 0.98}, {"charges": "0/-1", "above_valence_band_eV": 0.1, "below_conduction_band_eV": 0.91}]}, "structure": {"cell": {"a": 7.638, "c": 5.724}, "sites": [["Ca", "3f", 0.3083, 0, 0], ["Ca", "3g", 0.6428, 0, 0.5], ["P", "2e", 0, 0, 0.3042], ["P", "4h", "1/3", "2/3", 0.2007]], "relaxed_in": "r²SCAN", "starting_structure": "a calculated one from the Materials Project"}, "ground_state": {"method": "r²SCAN", "program": "our DFT code", "energy_above_hull_meV_per_atom": 0, "magnetic_order": "none"}, "notes_on_the_results": {"notes": ["VASP then ran HSE06 on three of the defect's structures and on the perfect cell, with the atoms held. Those are the states that were stable in r²SCAN or might become so, and the hybrid hasn't tested any other charge. The valence-band top is the perfect cell's highest level, moved by r²SCAN's step from its k-point to the true top, and the gap of 1.0 eV is HSE06's by our DFT code.", "As the Fermi level rises through the gap, the defect's charge goes from +1 to 0, then −1. (+1/0) lies 0.03 eV above the valence-band top and 0.98 eV below the conduction-band bottom. (0/−1) lies 0.10 eV above the valence-band top and 0.91 eV below the conduction-band bottom.", "Counting from the valence-band top, the study from r²SCAN's energies, in the same gap, has (0/−1) at 0.13 eV. That study's energy at a charge of 0 isn't plain r²SCAN's, whose self-interaction tends to spread a carrier. The trapped hole's energy is taken from its orbital, as calculated in the same structure without that carrier.", "At a charge of +1, it has 1 P at 2.21 Å, where P had 1 P at 2.30 Å. At a charge of 0, with one unpaired electron and 57% of the atoms' spin on one P, it has 6 Ca at 2.88 Å and 2 P at 2.98 to 3.26 Å, where P had 2 P at 2.30 to 3.43 Å and 6 Ca at 2.89 to 3.00 Å, and lies 0.3 Å off the site. At a charge of −1, it has 6 Ca at 2.80 to 2.87 Å and 2 P at 3.03 to 3.09 Å, where P had 1 P at 2.30 Å and 6 Ca at 2.89 to 3.00 Å, and lies 0.4 Å off the site.", "No starting structure put a second hole into the first one's distortion, so a state with two may lie lower than any here, which would deepen its level or add one.", "The charge 0 is stable by only 0.04 eV, which is within this method's error, so it may not be stable at all. The level (+1/0) lies so near the valence-band top that the charge +1 may not be stable.", "The remaining notes are on the crystal's structure and ground state.", "At its size, the gap in r²SCAN is typically 20 to 40% too narrow, by our tests, and can be under half the real one."]}, "run_times": {"this_property": ["Our DFT code, r²SCAN single point (12 atoms, 36 k-points): 12 s on 4 vCPUs (Intel Xeon).", "Our DFT code, HSE06 single point with band energies (12 atoms, 80 k-points, bands at 2 k-points): 78 s on 16 vCPUs (Intel Xeon).", "Our DFT code, r²SCAN single point with band energies (12 atoms, 80 k-points, bands at 4 k-points): 11 s on 4 vCPUs (Intel Xeon).", "Our DFT code, r²SCAN DFPT Γ-point phonons, permittivity and Born charges with their ground state (12 atoms, 96 k-points, 288-point k-mesh for the density and further k-points of its own for the field's response): 81 s on 16 vCPUs (AMD EPYC).", "pydefect, finite-size charge corrections, 21 runs: 2 to 6 s each on 4 vCPUs (AMD EPYC), summing to 69 s.", "Its runs, timed or not, include those on the perfect crystal, and the semilocal search for the defect's structures."]}}